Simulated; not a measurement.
{"formula": "Ti2(PO4)2(SO4)", "space_group": "Cc", "property": "Bader charges", "method": {"name": "r²SCAN, with Bader's analysis of the density", "program": "our DFT code", "known_error": "In our tests on over 100 crystals, our DFT code's and VASP's mean charges of an element differed by 0.01 e in the median, and by about 0.3 e at most, in perchlorates, where our DFT code's match a calculation with all the electrons."}, "notes": ["Sites are numbered by element in the order of the structure's list, and are given only where an element's atoms differ by 0.05 e or more.", "A Bader charge is not an oxidation state: in a salt it's usually smaller, and in an alloy it also counts how the atoms share the space.", "Our own script averages the atoms' charges, and gives any maximum of the density on a bond between two like atoms of a non-metal or metalloid to those atoms.", "The remaining notes are on the crystal's structure and ground state.", "In a wide-gap oxide of Ti, V, Nb, Ta, Mo or W, the gap in r²SCAN is typically 0 to 15% below the measured edge of absorption, by our tests."], "values": {"mean_charges_e": {"Ti": 2.47, "P": 3.92, "S": 4.17, "O": -1.41}, "charges_of_unlike_sites_e": {"O1": -1.4, "O2": -1.42, "O3": -1.4, "O4": -1.45, "O5": -1.46, "O6": -1.43, "O7": -1.43, "O8": -1.41, "O9": -1.42, "O10": -1.35, "O11": -1.39, "O12": -1.4}, "mean_basin_volumes_Å3": {"Ti": 6.8, "P": 2.8, "S": 3.4, "O": 15.9}}, "structure": {"cell": {"a": 14.789, "b": 8.528, "c": 8.81, "beta": 124.61}, "sites": [["Ti", "4a", 0, 0.2379, 0], ["Ti", "4a", 0.2217, 0.2526, 0.6522], ["P", "4a", 0.1106, 0.0309, 0.8253], ["P", "4a", 0.2507, 0.3929, 0.3306], ["S", "4a", 0.4645, 0.1032, 0.8201], ["O", "4a", 0.0404, 0.1354, 0.8626], ["O", "4a", 0.0285, 0.0678, 0.1553], ["O", "4a", 0.065, 0.3267, 0.4776], ["O", "4a", 0.1443, 0.3214, 0.169], ["O", "4a", 0.1859, 0.0738, 0.4898], ["O", "4a", 0.1778, 0.1346, 0.7841], ["O", "4a", 0.2603, 0.3678, 0.5113], ["O", "4a", 0.2504, 0.4298, 0.8008], ["O", "4a", 0.3486, 0.3174, 0.3429], ["O", "4a", 0.3726, 0.1761, 0.8177], ["O", "4a", 0.4625, 0.0664, 0.3444], ["O", "4a", 0.4525, 0.1305, 0.646]], "relaxed_in": "r²SCAN", "starting_structure": "a calculated one from the Materials Project"}, "ground_state": {"method": "r²SCAN", "program": "our DFT code", "energy_above_hull_meV_per_atom": 0, "magnetic_order": "none"}, "notes_on_the_results": {"notes": ["The basins leave out 7% of the cell, where the density is under 0.001 electrons per bohr³."]}, "run_times": {"this_property": ["Our DFT code, r²SCAN single point with Bader charges (34 atoms, 100 k-points): 49 s on 16 vCPUs (AMD EPYC)."]}}